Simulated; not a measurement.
{"formula": "Ca2YFe4SbO12", "space_group": "P-1", "property": "relaxed structure and formation energy", "method": {"name": "r²SCAN+U (U = 2.5 eV on Fe)", "program": "dft", "known_error": "On oxides and halides with a U in our tests, it missed measured formation enthalpies by 0.03 eV per atom and volumes by 1% on average. Its competing phases and elements may have used any of our builds. Put on one zero, their energies agreed within 0.13 meV per atom in nine of ten, but about one magnetic run in fifty ended in another state."}, "notes": ["A learned potential took the relaxation's first steps, and DFT finished it. No distortion of lower symmetry was looked for, except any that an order of spins or orbitals brings, so the crystal may be unstable against one.", "The values with spin–orbit coupling rest on a further run, with no atom moved and the spins started along c. All the others leave it out.", "The hull is built from a list of measured and predicted phases of these elements, in the same method. Most of those were relaxed by a learned potential and then loosely by DFT, which in a few left the potential's cell as it was.", "The energies of the metals with a U, and of O₂, F₂ and Cl₂, each have a shift that is fitted to measured formation enthalpies.", "A label such as Ca1 counts that element's sites, in the structure's order.", "Our list of phases has no other structure of this formula, so none was compared.", "The relaxed crystal is itself among the listed phases, one from the Materials Project.", "In our tests on oxides, the gap in r²SCAN with a U missed measured ones by 0.5 eV on average, and was about as often too wide as too narrow.", "r²SCAN+U can choose the wrong magnetic order, or give one to a crystal that really has none."], "values": {"formation_energy_eV_per_atom": -2.383, "energy_above_hull_meV_per_atom": 0, "band_gap_eV": 2.37, "gap_is_direct": false, "least_direct_gap_eV": 2.43, "density_g_per_cm3": 4.78, "volume_Å3_per_atom": 12.28, "magnetic_order": "ferrimagnetic", "kind_of_order_is_decided_in_this_method": true, "net_moment_μB_per_formula_unit": 10.0, "formation_energy_with_spin_orbit_eV_per_atom": -2.381, "band_gap_with_spin_orbit_eV": 2.36, "dimensions_of_bonding": 3, "is_polar": false, "nearest_neighbours_Å": {"Fe–O": 1.82, "Sb–O": 1.97, "Y–O": 2.32, "Ca–O": 2.35}, "neighbours": {"Ca1, Ca2, Ca3 and Ca4": "8 O at 2.35 to 2.65 Å", "Y1 and Y2": "8 O at 2.32 to 2.60 Å", "Fe1, Fe2, Fe3 and Fe4": "6 O at 2.00 to 2.06 Å [FeO₆ octahedron, angles 82 to 98°]", "Fe5, Fe6, Fe7, Fe8, Fe9 and Fe10": "4 O at 1.82 to 1.92 Å [FeO₄ tetrahedron, angles 96 to 117°]", "Sb1, Sb2, Sb3 and Sb4": "6 O at 1.97 to 1.99 Å [SbO₆ octahedron, angles 84 to 96°]", "O1, O6, O7, O11, O14, O18, O22 and O24": "1 Fe at 1.89 to 1.92 Å, 1 Sb at 1.97 to 1.99 Å (Fe–O–Sb 128 to 131°) and 2 Ca at 2.40 to 2.65 Å", "O2, O5, O10, O12, O13, O15, O21 and O23": "2 Fe at 1.84 to 2.06 Å (126 to 129° apart), 1 Y at 2.32 to 2.50 Å and 1 Ca at 2.36 to 2.55 Å", "O3, O9, O16 and O20": "1 Fe at 1.90 to 1.92 Å, 1 Sb at 1.99 Å (Fe–O–Sb 128 to 132°), 1 Y at 2.42 to 2.60 Å and 1 Ca at 2.43 to 2.62 Å", "O4 and O19": "2 Fe at 1.82 to 2.00 Å (128° apart) and 2 Ca at 2.35 to 2.50 Å", "O8 and O17": "2 Fe at 1.86 to 2.05 Å (126 to 128° apart) and 2 Y at 2.36 to 2.52 Å"}, "shortest_distances_of_other_pairs_Å": {"Ca–Fe": 3.05, "Y–Fe": 3.08, "Fe–Fe": 3.44, "Ca–Sb": 3.47, "Fe–Sb": 3.48, "Y–Sb": 3.59, "Ca–Y": 3.71, "Ca–Ca": 3.75, "Y–Y": 3.79}, "lowest_mixture_of_other_formulas": [{"formula": "Ca2FeSbO6", "space_group": "P2_1/c", "share_of_atoms": 0.5, "formation_energy_eV_per_atom": -2.472, "structure_is_from": "the Materials Project"}, {"formula": "Y3Fe5O12", "space_group": "Ia-3d", "share_of_atoms": 0.333, "formation_energy_eV_per_atom": -2.583, "structure_is_from": "the Materials Project"}, {"formula": "Fe2O3", "space_group": "R-3c", "share_of_atoms": 0.167, "formation_energy_eV_per_atom": -1.703, "structure_is_from": "the Materials Project"}], "energy_above_that_mixture_meV_per_atom": -2}, "structure": {"cell": {"a": 10.826, "b": 10.843, "c": 10.843, "alpha": 109.56, "beta": 109.29, "gamma": 109.37}, "sites": [["Ca", "2i", 0.125, 0.379, 0.7593], ["Ca", "2i", 0.25, 0.1224, 0.8792], ["Ca", "2i", 0.2499, 0.6206, 0.3693], ["Ca", "2i", 0.3812, 0.2614, 0.6268], ["Y", "2i", 0.1235, 0.7539, 0.8836], ["Y", "2i", 0.3703, 0.1313, 0.2456], ["Fe", "1a", 0, 0, 0], ["Fe", "1c", 0, 0.5, 0], ["Fe", "1d", 0.5, 0, 0], ["Fe", "1h", 0.5, 0.5, 0.5], ["Fe", "2i", 0.1238, 0.8683, 0.2454], ["Fe", "2i", 0.1264, 0.2445, 0.3712], ["Fe", "2i", 0.2499, 0.373, 0.1301], ["Fe", "2i", 0.2499, 0.8735, 0.6301], ["Fe", "2i", 0.3742, 0.7518, 0.1247], ["Fe", "2i", 0.3759, 0.6278, 0.7511], ["Sb", "1b", 0, 0, 0.5], ["Sb", "1e", 0.5, 0.5, 0], ["Sb", "1f", 0.5, 0, 0.5], ["Sb", "1g", 0, 0.5, 0.5], ["O", "2i", 0.022, 0.1164, 0.6992], ["O", "2i", 0.024, 0.8989, 0.8245], ["O", "2i", 0.0763, 0.3996, 0.3788], ["O", "2i", 0.083, 0.6766, 0.2012], ["O", "2i", 0.0892, 0.4078, 0.1181], ["O", "2i", 0.0974, 0.6744, 0.4778], ["O", "2i", 0.1184, 0.1988, 0.5235], ["O", "2i", 0.1253, 0.9195, 0.0976], ["O", "2i", 0.1732, 0.5816, 0.7011], ["O", "2i", 0.1795, 0.6023, 0.977], ["O", "2i", 0.198, 0.02, 0.6165], ["O", "2i", 0.2061, 0.176, 0.0856], ["O", "2i", 0.2941, 0.9123, 0.8223], ["O", "2i", 0.3023, 0.3827, 0.9794], ["O", "2i", 0.3207, 0.2909, 0.4113], ["O", "2i", 0.3257, 0.0226, 0.399], ["O", "2i", 0.3753, 0.9054, 0.083], ["O", "2i", 0.3799, 0.4777, 0.8024], ["O", "2i", 0.4044, 0.5223, 0.3224], ["O", "2i", 0.4065, 0.8831, 0.5836], ["O", "2i", 0.4206, 0.6244, 0.6006], ["O", "2i", 0.4225, 0.8026, 0.3267], ["O", "2i", 0.4762, 0.1766, 0.0996], ["O", "2i", 0.4768, 0.3007, 0.8813]], "relaxed_in": "r²SCAN+U (U = 2.5 eV on Fe)", "before_relaxation": {"source": "a calculated one from the Materials Project", "space_group": "P-1", "cell": {"a": 10.974, "b": 10.983, "c": 10.989, "alpha": 109.49, "beta": 109.36, "gamma": 109.38}, "sites": [["Ca", "2i", 0.1241, 0.3788, 0.7582], ["Ca", "2i", 0.2501, 0.1219, 0.8798], ["Ca", "2i", 0.2496, 0.6207, 0.3688], ["Ca", "2i", 0.3812, 0.2604, 0.6261], ["Y", "2i", 0.1244, 0.7549, 0.8838], ["Y", "2i", 0.3698, 0.1318, 0.2453], ["Fe", "1a", 0, 0, 0], ["Fe", "1c", 0, 0.5, 0], ["Fe", "1d", 0.5, 0, 0], ["Fe", "1h", 0.5, 0.5, 0.5], ["Fe", "2i", 0.1232, 0.8695, 0.2452], ["Fe", "2i", 0.1271, 0.2464, 0.3715], ["Fe", "2i", 0.2495, 0.3735, 0.1288], ["Fe", "2i", 0.2509, 0.8742, 0.6299], ["Fe", "2i", 0.3736, 0.751, 0.1244], ["Fe", "2i", 0.3763, 0.6272, 0.7509], ["Sb", "1b", 0, 0, 0.5], ["Sb", "1e", 0.5, 0.5, 0], ["Sb", "1f", 0.5, 0, 0.5], ["Sb", "1g", 0, 0.5, 0.5], ["O", "2i", 0.0227, 0.1175, 0.6994], ["O", "2i", 0.0248, 0.8984, 0.8244], ["O", "2i", 0.0761, 0.4005, 0.3778], ["O", "2i", 0.0816, 0.6772, 0.2022], ["O", "2i", 0.0896, 0.4097, 0.1194], ["O", "2i", 0.0969, 0.6754, 0.4782], ["O", "2i", 0.1183, 0.1984, 0.5219], ["O", "2i", 0.1269, 0.92, 0.0967], ["O", "2i", 0.1744, 0.5819, 0.7005], ["O", "2i", 0.1781, 0.6019, 0.9741], ["O", "2i", 0.1991, 0.021, 0.6172], ["O", "2i", 0.2059, 0.176, 0.0849], ["O", "2i", 0.2935, 0.9136, 0.8227], ["O", "2i", 0.3018, 0.3822, 0.9786], ["O", "2i", 0.3215, 0.2905, 0.4126], ["O", "2i", 0.325, 0.0225, 0.3991], ["O", "2i", 0.3739, 0.9041, 0.0809], ["O", "2i", 0.3796, 0.477, 0.8014], ["O", "2i", 0.4035, 0.5241, 0.3224], ["O", "2i", 0.4075, 0.8829, 0.5842], ["O", "2i", 0.422, 0.6259, 0.6008], ["O", "2i", 0.422, 0.8026, 0.3259], ["O", "2i", 0.4739, 0.1759, 0.1005], ["O", "2i", 0.4777, 0.3008, 0.8818]]}}, "notes_on_the_results": {"notes": ["Through their 8 O, Ca1 and Ca4 each share edges with 3 Ca, 1 Y, 3 Fe and 3 Sb, and corners with 4 Fe. Through their 8 O, Ca2 and Ca3 each share edges with 2 Ca, 2 Y, 4 Fe and 2 Sb, and corners with 4 Fe. Through its 8 O, each Y shares edges with 3 Ca, 1 Y, 5 Fe and 1 Sb, and corners with 4 Fe. Through its 4 to 6 O, each Fe shares edges with 1 to 4 Ca and 0 to 4 Y, and corners with 0 to 3 Ca, 0 to 2 Y, 1 to 6 Fe (Fe–O–Fe 126 to 129°) and 0 to 3 Sb. Through their 6 O, Sb1 and Sb2 each share edges with 6 Ca, and corners with 6 Fe. Through their 6 O, Sb3 and Sb4 each share edges with 4 Ca and 2 Y, and corners with 6 Fe.", "The formation energy is relative to fcc Ca, hcp Y (ferromagnetic in r²SCAN, unlike the real metal; the moments lower that metal by about 40 meV per Y atom), Fe's fitted energy, rhombohedral Sb and O₂'s fitted energy.", "Occupations of the d shells' natural orbitals, out of 1 for each spin, with U = 2.5 eV on Fe: Fe1, majority 1.00 × 3, 0.99, 0.98 and minority 0.27, 0.26, 0.09, 0.08 × 2; Fe2, majority 1.00 × 2, 0.99 × 2, 0.98 and minority 0.27, 0.26, 0.09 × 2, 0.08; Fe3, majority 1.00 × 2, 0.99, 0.98 × 2 and minority 0.27, 0.26, 0.09, 0.08 × 2; Fe4, majority 1.00 × 2, 0.99, 0.98 × 2 and minority 0.28, 0.26, 0.10, 0.09, 0.08. Other sites are left out.", "The band gap runs from the top of the valence bands at Γ in the majority spin to the bottom of the conduction bands at Γ in the other. The least direct gap within one spin lies at Γ."]}, "run_times": {"relaxation_and_ground_state": ["The learned potential PET-OMat, first guess at the structure, which DFT may not use (80 atoms): 17 s on 4 vCPUs (AMD EPYC).", "r²SCAN+U single point, 14 runs (80 atoms, spin-polarised): from 4 s (8 k-points, light settings) to 7 s (48 k-points) on one H100 GPU, summing to 63 s.", "r²SCAN+U single point, 43 runs (80 atoms, spin-polarised): from 22 s (8 k-points, light settings) to 2.9 min (18 k-points) on 16 vCPUs, summing to 28 min.", "r²SCAN+U single point, 39 runs (light settings): from 50 s (80 atoms, 8 k-points) to 3.5 min (80 atoms, 8 k-points, spin-polarised) on 4 vCPUs, summing to 65 min.", "r²SCAN+U relaxation, 2 runs (80 atoms, 18 k-points, spin-polarised, 5 steps): 82 s to 2.0 min each on 16 vCPUs (AMD EPYC).", "r²SCAN+U single point with band energies (80 atoms, 48 k-points, bands at 36 k-points, spin-polarised): 10 s on one H100 GPU.", "r²SCAN+U single point with band energies, 2 runs (80 atoms, spin-polarised): 76 s (8 k-points, bands at 12 k-points) and 3.5 min (48 k-points, bands at 8 k-points) on 16 vCPUs.", "r²SCAN+U+SOC single point with band energies (80 atoms, 8 k-points, bands at 12 k-points): 17 min on 32 vCPUs (AMD EPYC).", "Together these used 23 vCPU-hours and 72 s of an H100."]}}